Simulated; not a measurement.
{"formula": "BaGa4O7", "space_group": "C2/c", "property": "dielectric response", "method": {"name": "r²SCAN perturbation theory, at 0 K", "program": "dft", "known_error": "In our tests against measurements, in r²SCAN, electronic permittivities of main-group and closed-shell compounds were typically 4% too high (65 crystals), and static ones under 20 were 4% off (85, mostly measured at room temperature)."}, "notes": ["The indices and the reflectance, at normal incidence, hold well below the gap and above the vibrations, and the polarisability is by Clausius and Mossotti's relation. A single permittivity is a mean over directions, and the single index and the reflectance follow from the mean electronic permittivity. The principal indices are listed lowest first, and the birefringence is their spread.", "Tensors have x along a and y in the plane of a and b, and a Born tensor is that of the atom at its site's listed position, with a row for each direction of the field. An element's sites are numbered in the structure's order.", "The listed frequencies are harmonic, at Γ and transverse, with each degenerate set given once. Stability away from Γ wasn't calculated.", "The remaining notes are on the crystal's structure and ground state.", "The gap in r²SCAN is typically 20 to 30% too narrow, by our tests."], "values": {"static_permittivity": 9.18, "electronic_permittivity": 3.15, "ionic_permittivity": 6.03, "refractive_index": 1.78, "principal_refractive_indices": [1.754, 1.776, 1.795], "birefringence": 0.04, "reflectance_below_the_gap": 0.078, "electronic_polarisability_Å3_per_formula_unit": 17.9, "static_permittivity_tensor": [[8.93, 0, -0.13], [0, 7.28, 0], [-0.13, 0, 11.3]], "electronic_permittivity_tensor": [[3.1, 0, 0.05], [0, 3.16, 0], [0.05, 0, 3.2]], "born_charges_e": [{"site": "Ba", "mean": 2.63, "tensor": [[2.41, 0, 0.13], [0, 2.73, 0], [0.18, 0, 2.76]]}, {"site": "Ga1", "mean": 2.79, "tensor": [[2.77, -0.11, -0.01], [-0.02, 2.74, 0.16], [-0.05, -0.18, 2.85]]}, {"site": "Ga2", "mean": 2.74, "tensor": [[2.66, -0.24, 0.08], [-0.12, 2.72, -0.28], [0.09, 0, 2.83]]}, {"site": "O1", "mean": -1.94, "tensor": [[-2.47, 0, -0.16], [0, -1.86, 0], [-0.14, 0, -1.49]]}, {"site": "O2", "mean": -1.97, "tensor": [[-1.8, 0.02, 0.33], [0.04, -1.77, 0.32], [0.3, 0.36, -2.35]]}, {"site": "O3", "mean": -1.92, "tensor": [[-1.3, 0.25, -0.24], [0.27, -2.69, -0.04], [-0.24, -0.04, -1.76]]}, {"site": "O4", "mean": -1.98, "tensor": [[-2.29, 0.41, -0.15], [0.36, -1.45, -0.32], [-0.12, -0.25, -2.2]]}], "infrared_active_frequencies_cm-1": [79, 108, 115, 116, 128, 135, 145, 177, 187, 191, 192, 221, 242, 255, 269, 272, 291, 305, 357, 419, 433, 456, 459, 531, 573, 632, 641, 642, 686, 753, 789, 820, 841], "permittivity_that_each_adds": [0.79, 0.03, 1.5, 0.41, 0.08, 0.0, 0.0, 0.61, 0.06, 0.05, 0.0, 0.12, 0.3, 0.04, 0.06, 0.06, 0.16, 0.04, 0.06, 0.42, 0.07, 0.21, 0.15, 0.03, 0.19, 0.07, 0.23, 0.0, 0.12, 0.1, 0.01, 0.05, 0.0], "other_optical_frequencies_cm-1": [65, 78, 84, 86, 108, 109, 116, 131, 147, 152, 178, 189, 190, 218, 245, 261, 263, 284, 287, 299, 329, 378, 449, 451, 470, 475, 493, 574, 622, 640, 664, 688, 747, 768, 817, 828], "highest_polar_longitudinal_frequency_cm-1": 859}, "structure": {"cell": {"a": 13.663, "b": 9.41, "c": 5.786, "beta": 104.59}, "sites": [["Ba", "4e", 0, 0.1914, 0.25], ["Ga", "8f", 0.1211, 0.4362, 0.7788], ["Ga", "8f", 0.1736, 0.0871, 0.7945], ["O", "4e", 0, 0.4774, 0.25], ["O", "8f", 0.1221, 0.0367, 0.0458], ["O", "8f", 0.1274, 0.2585, 0.6693], ["O", "8f", 0.1861, 0.4401, 0.1078]], "relaxed_in": "r²SCAN", "starting_structure": "a calculated one from the Materials Project"}, "ground_state": {"method": "r²SCAN", "program": "dft", "energy_above_hull_meV_per_atom": 23, "magnetic_order": "none"}, "notes_on_the_results": {"notes": ["Of the 6.03 that the ions add to the mean permittivity, 1.50 comes from the vibration at 115 cm⁻¹ (kinetic energy 78% O and 14% Ga), 0.79 from that at 79 cm⁻¹ (57% Ba, 23% Ga and 20% O) and 0.61 from that at 177 cm⁻¹ (50% O and 48% Ga). The polar vibrations' mean frequency, weighted by what each adds and taken over inverse squares, is 137 cm⁻¹.", "The lowest optical vibration's kinetic energy is 50% Ba, 26% O and 25% Ga, and the highest one's 92% O.", "The structure's symmetry forbids piezoelectricity.", "The remaining notes are on the crystal's structure and ground state.", "The crystal lies 23 meV per atom above another structure of this formula, one built by analogy with a form of BaFe₄O₇, in space group P6_3/m."]}, "run_times": {"this_property": ["r²SCAN DFPT Γ-point phonons, permittivity and Born charges with their ground state (24 atoms, 30 k-points, further k-points of its own for the field's response): 57 s on 16 vCPUs (AMD EPYC)."]}}